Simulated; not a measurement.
{"formula": "V5FeRu6", "space_group": "Cmmm", "property": "magnetic ground state among collinear orders", "method": {"name": "r²SCAN", "program": "dft", "known_error": "On metals of V to Ni other than oxides and halides in our tests, it told rightly whether a magnet has a net moment or is an antiferromagnet in 82 of 96, made strong magnets' net moments 14% too large on average, and gave moments to 13 of 22 that have no magnetic order. Its competing phases and elements may have used any of our builds. Put on one zero, their energies agreed within 0.13 meV per atom in nine of ten, but about one magnetic run in fifty ended in another state."}, "notes": ["The moments are spins alone, and a site's is that within a sphere whose radius is about 0.4 of its atom's shortest bond.", "A label such as V1 counts that element's sites, in the structure's order.", "Moments that are too large can reverse the polarisation's sign, as they do in iron.", "r²SCAN puts the magnetic metals Cr, Fe and Co too low in energy beside many of their compounds, so one that has been made can seem unstable, most of all where that element is among its competing phases.", "In our tests r²SCAN made most magnetic metals' net moments too large, a few by over half. A weak moment can be several times too large, and even a large one may not be real."], "caution": "Some of these results are doubtful; see the notes after them.", "values": {"magnetic_order": "ferrimagnetic", "kind_of_order_is_decided_in_this_method": false, "net_moment_μB_per_formula_unit": 1.38, "magnetisation_T": 0.1, "site_moments_μB": {"V1": -0.61, "V2": -0.84, "V3": -0.65, "Fe": 3.31, "Ru1": 0.46, "Ru2": 0.29}, "spin_polarisation_at_fermi_level_percent": -70, "list_of_orders": [{"order": "spins opposed in none of the Fe–Fe pairs at 4.21 Å, all at 5.99 Å and all at 6.69 Å", "energy_meV_per_magnetic_atom": -5.8}, {"order": "parallel spins on Fe with V1, V2 and V3 opposed", "energy_meV_per_magnetic_atom": -3.0}, {"order": "spins opposed in none of the Fe–Fe pairs at 4.21 Å, all at 5.99 Å and none at 6.69 Å", "energy_meV_per_magnetic_atom": -2.8}, {"order": "parallel spins", "energy_meV_per_magnetic_atom": 0}, {"order": "spins opposed in all of the Fe–Fe pairs at 4.21 Å, all at 5.99 Å and half at 6.69 Å", "energy_meV_per_magnetic_atom": 6.8}]}, "structure": {"cell": {"a": 4.228, "b": 12.679, "c": 5.98}, "sites": [["V", "2a", 0, 0, 0], ["V", "4i", 0, 0.3335, 0], ["V", "4j", 0, 0.338, 0.5], ["Fe", "2d", 0, 0, 0.5], ["Ru", "4l", 0, 0.5, 0.2478], ["Ru", "8n", 0, 0.1691, 0.2515]], "relaxed_in": "r²SCAN", "starting_structure": "a calculated one from the Alexandria database"}, "ground_state": {"method": "r²SCAN", "program": "dft", "energy_above_hull_meV_per_atom": 14}, "notes_on_the_results": {"notes": ["By their coarse meshes of k-points, the list's energies can be several meV off.", "The polarisation is averaged over about 0.1 eV, and is negative since it favours the minority spin.", "The magnetic order is undecided, since the lowest states are too close to rank with confidence. One of them has a net moment of 2.8 μB per formula unit, and the values are for another. Spins are opposed in all of the Fe–V3 pairs at 2.95 Å and in none of the V1–V2 pairs at 2.99 Å.", "This is the lowest state found from eight collinear starts. The list's distances and energies, per V or Fe atom, are from rougher runs with fewer k-points, on the structure relaxed from parallel spins. With the two compared states relaxed and with the full k-points, the best other state whose large spins aren't parallel lies 0.2 meV per V or Fe atom higher. The list leaves out further states, from +19.6 up."]}}